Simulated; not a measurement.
{"formula": "V2GeC", "space_group": "P6_3/mmc", "property": "the optical frequencies, with the atoms that move in each", "method": {"name": "lattice dynamics at Γ, starting from the crystal as relaxed in revPBE+D3", "program": "our DFT code", "run_in": "revPBE+D3", "as_run": ["Our DFT code calculated the vibrations at Γ by perturbation theory in revPBE+D3, for the relaxed crystal."], "in_general": "The harmonic frequencies at the zone centre of the primitive cell are calculated in the ground state's own method and magnetic order, for a metal or an insulator. They leave out the longitudinal shift, anharmonicity and the rest of the zone, so they can't show that a crystal is stable. Against 15 or more crystals' measurements, r²SCAN's and HSE06's highest frequency was typically 2 or 3% off, more if soft. Our DFT code gives the force constants, or VASP the forces on displaced atoms, from which our own scripts take them. The scripts impose the crystal's symmetry and the acoustic sum rule, and find the modes."}, "notes": ["Our DFT code calculated the vibrations at Γ by perturbation theory in revPBE+D3, for the relaxed crystal."], "values": {"lowest_optical_vibration_at_Γ_in_cm⁻¹": 125, "highest_vibration_at_Γ_without_the_longitudinal_shift_in_cm⁻¹": 709}, "structure": {"cell": {"a": 2.943, "c": 12.026}, "sites": [["V", "4f", "1/3", "2/3", 0.5897], ["Ge", "2c", "1/3", "2/3", 0.25], ["C", "2a", 0, 0, 0]], "relaxed_in": "revPBE+D3", "starting_structure": "a calculated one from the Materials Project"}, "notes_on_the_results": {"notes": ["Optical vibrations at Γ in cm⁻¹, each with the element that has the largest share of its kinetic energy: 125 (×2, 96% Ge), 130 (×2, 90% V), 171 (×2, 61% Ge), 176 (91% V), 205 (85% Ge), 272 (×2, 96% V), 275 (×2, 100% V), 310 (61% Ge), 350 (100% V), 380 (85% V), 673 (91% C), 674 (90% C), 704 (×2, 90% C), 709 (×2, 90% C).", "Each element's frequency in cm⁻¹, if one of its atoms moved in every primitive cell, all in step, with the other atoms held, as a root mean square over sites and directions: V 281, Ge 177 and C 661. That leaves out the forces between an atom and its own copies, the nearest 2.9 Å away, so an atom that moved alone could be far faster. The root mean square of all the frequencies at Γ, with the three acoustic ones as zero, is 396 cm⁻¹."]}, "run_times": {"this_calculation": ["Our DFT code, revPBE+D3 DFPT Γ-point phonons with their ground state (8 atoms, 1,156 k-points): 42 s on 16 vCPUs (AMD EPYC)."]}}